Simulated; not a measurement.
{"formula": "Li7P3S11", "space_group": "P-1", "property": "relaxed structure and formation energy", "method": {"name": "r²SCAN", "program": "dft", "known_error": "On compounds other than oxides and halides in our tests, it missed measured formation enthalpies by 0.06 eV per atom and volumes by 1.6% on average. Its competing phases and elements may have used any of our builds. Put on one zero, their energies agreed within 0.13 meV per atom in nine of ten, but about one magnetic run in fifty ended in another state."}, "notes": ["The hull is built from a list of measured and predicted phases of these elements, in the same method. Most of those were relaxed by a learned potential and then loosely by DFT, which in a few left the potential's cell as it was.", "A label such as Li1 counts that element's sites, in the structure's order.", "The formation energy is relative to bcc Li, black P (measured enthalpies usually start from red P or else from white P, which lies higher) and orthorhombic S₈.", "Our list of phases has no other structure of this formula, so none was compared.", "The gap in r²SCAN is typically 20 to 30% too narrow, by our tests."], "caution": "Some of these results are doubtful; see the notes after them.", "values": {"formation_energy_eV_per_atom": -0.972, "energy_above_hull_meV_per_atom": 26, "cohesive_energy_eV_per_atom": 3.53, "band_gap_eV": 2.99, "gap_is_direct": false, "least_direct_gap_eV": 3.01, "density_g_per_cm3": 1.93, "volume_Å3_per_atom": 20.29, "magnetic_order": "none", "dimensions_of_bonding": 3, "is_polar": false, "nearest_neighbours_Å": {"P–S": 2.0, "Li–S": 2.38}, "neighbours": {"Li1": "5 S (4 at 2.43 to 2.59 and 1 at 3.17 Å) and 1 Li at 3.12 Å", "Li2 and Li7": "4 S at 2.38 to 2.51 Å [LiS₄, with angles of 86 to 130°]", "Li3 and Li5": "4 S at 2.44 to 2.56 Å [LiS₄, with angles of 82 to 141°]", "Li4": "5 S at 2.51 to 2.71 Å [distorted LiS₅ square pyramid]", "Li6": "4 S at 2.44 to 2.62 Å [LiS₄, with angles of 90 to 132°]", "P1, P2 and P3": "4 S at 2.00 to 2.16 Å", "S1, S2, S3, S4, S5, S6, S8, S9 and S10": "1 P at 2.01 to 2.05 Å and 3 Li at 2.38 to 2.71 Å", "S7": "2 P at 2.13 and 2.16 Å (114° apart) and 2 Li at 3.17 and 3.24 Å", "S11": "1 P at 2.00 Å and 2 Li at 2.44 Å"}, "shortest_distances_of_other_pairs_Å": {"Li–P": 2.97}, "lowest_mixture_of_other_formulas": [{"formula": "Li4P2S6", "space_group": "P-3m1", "share_of_atoms": 0.571, "formation_energy_eV_per_atom": -1.025}, {"formula": "Li3PS4", "space_group": "Pmn2_1", "share_of_atoms": 0.381, "formation_energy_eV_per_atom": -1.08, "structure_is_from": "OQMD"}, {"formula": "S", "share_of_atoms": 0.048}], "energy_above_that_mixture_meV_per_atom": 26}, "measured": ["Measured: volume 19.75 Å³/atom (diffraction)."], "structure": {"cell": {"a": 6.293, "b": 12.198, "c": 12.516, "alpha": 107.63, "beta": 102.67, "gamma": 102.26}, "sites": [["Li", "2i", 0.0892, 0.2944, 0.2966], ["Li", "2i", 0.1497, 0.6068, 0.8834], ["Li", "2i", 0.2004, 0.0328, 0.7497], ["Li", "2i", 0.2586, 0.3318, 0.9048], ["Li", "2i", 0.3063, 0.8168, 0.2961], ["Li", "2i", 0.3067, 0.6767, 0.504], ["Li", "2i", 0.4067, 0.1344, 0.1171], ["P", "2i", 0.1443, 0.8331, 0.0578], ["P", "2i", 0.1775, 0.2222, 0.5489], ["P", "2i", 0.5262, 0.5277, 0.7259], ["S", "2i", 0.0843, 0.1895, 0.6827], ["S", "2i", 0.0919, 0.8228, 0.598], ["S", "2i", 0.1457, 0.6758, 0.0856], ["S", "2i", 0.2022, 0.8201, 0.9003], ["S", "2i", 0.1852, 0.5119, 0.2976], ["S", "2i", 0.1672, 0.1403, 0.9442], ["S", "2i", 0.2465, 0.4115, 0.5755], ["S", "2i", 0.3872, 0.9709, 0.1985], ["S", "2i", 0.5181, 0.6857, 0.703], ["S", "2i", 0.4661, 0.5216, 0.8759], ["S", "2i", 0.4321, 0.1574, 0.5164]], "relaxed_in": "r²SCAN", "before_relaxation": {"source": "a calculated one from the Materials Project", "space_group": "P-1", "cell": {"a": 6.189, "b": 12.628, "c": 12.673, "alpha": 107.48, "beta": 103.55, "gamma": 101.86}, "sites": [["Li", "2i", 0.0141, 0.319, 0.32], ["Li", "2i", 0.1373, 0.6173, 0.8872], ["Li", "2i", 0.2135, 0.0356, 0.7542], ["Li", "2i", 0.2645, 0.3317, 0.8961], ["Li", "2i", 0.3036, 0.8213, 0.2945], ["Li", "2i", 0.3765, 0.6568, 0.4923], ["Li", "2i", 0.4234, 0.1353, 0.1213], ["P", "2i", 0.1233, 0.8329, 0.056], ["P", "2i", 0.1695, 0.2115, 0.5456], ["P", "2i", 0.4882, 0.5245, 0.7224], ["S", "2i", 0.0922, 0.1836, 0.6828], ["S", "2i", 0.1054, 0.8368, 0.6013], ["S", "2i", 0.1447, 0.6829, 0.0874], ["S", "2i", 0.1723, 0.8233, 0.899], ["S", "2i", 0.2038, 0.5021, 0.295], ["S", "2i", 0.2055, 0.1543, 0.9487], ["S", "2i", 0.219, 0.3957, 0.5688], ["S", "2i", 0.3638, 0.9712, 0.1965], ["S", "2i", 0.4295, 0.6686, 0.6929], ["S", "2i", 0.4382, 0.5184, 0.8722], ["S", "2i", 0.444, 0.1598, 0.517]]}}, "notes_on_the_results": {"notes": ["DFT reaches this structure both by itself and after a learned potential has taken the relaxation's first steps. No distortion of lower symmetry was looked for, except any that an order of spins or orbitals brings, so the crystal may be unstable against one.", "The crystal's relaxation moved far from the starting structure.", "Through its 4 to 5 S, each Li shares edges with 0 to 3 Li and 0 to 2 P, and corners with 4 to 8 Li (Li–S–Li 87 to 169°) and 2 to 4 P. Through its 4 S, P1 shares edges with 3 Li, and corners with 6 Li. Through its 4 S, P2 shares an edge with 1 Li, and corners with 7 Li and 1 P (P–S–P 114°). Through its 4 S, P3 shares an edge with 1 Li, and corners with 8 Li and 1 P (P–S–P 114°).", "No moments survive from a start with parallel spins.", "The band gap is indirect, from the zone-boundary point k = (0, 0.5, −0.5) to the zone-boundary point k = (0.5, 0, 0). The least direct gap lies at a point near k = (0.49, −0.13, 0.03). Here k is in the reciprocal axes of the conventional cell."]}, "run_times": {"relaxation_and_ground_state": ["The learned potential PET-MAD, first guess at the structure, which DFT may not use (42 atoms): 16 s on 4 vCPUs (Intel Xeon).", "r²SCAN single point, 3 runs (42 atoms): from 47 s to 1.7 min (both of those: 12 k-points, spin-polarised) on 4 vCPUs (Intel Xeon), summing to 3.4 min.", "r²SCAN relaxation, 2 runs (42 atoms, 12 k-points, 8 steps): 36 to 48 s each on 4 vCPUs (AMD EPYC).", "r²SCAN single point with band energies, 3 runs (42 atoms, 12 k-points): from 17 s (bands at 15 k-points) to 33 s (bands at 67 k-points) on 16 vCPUs (AMD EPYC), summing to 70 s.", "Together these used 39 vCPU-minutes."]}}